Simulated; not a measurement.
{"formula": "SrCu(SeO3)2", "space_group": "C2/c", "property": "infrared spectrum", "method": {"name": "r²SCAN, from the harmonic vibrations at Γ and the Born charges, with those charges from Berry phases, and with the electronic permittivity in HSE06", "program": "dft", "known_error": "In our tests of r²SCAN on 200 measured infrared and Raman lines of 41 crystals, half of the frequencies were within 1.6% and nine in ten within 7%, soft ones worst, but no intensity was compared with a measurement; none of those tests was on a magnet."}, "notes": ["In our tests HSE06's electronic permittivity was 5% below the measured one in MnO, and 7 to 25% below PBEsol+U's in four oxides.", "By symmetry, the optical modes are 13Ag + 14Bg, seen in Raman spectra alone; and 15Au + 15Bu, seen in infrared spectra alone.", "Only a few kinds of bond are examined in naming a mode's motion, so it may also stretch others.", "The magnetic order has less symmetry than the atoms, and the modes are averaged over its domains, so any splitting that it causes is left out.", "The lines are at their harmonic, transverse frequencies. Stability away from Γ wasn't calculated. Intensities are areas, averaged over directions and for a mole of the formula as it's written. A relative one has the largest as 100, and is null where symmetry forbids the line. Brackets give the direction of the field that is absorbed. Only the main shares of the kinetic energy are given.", "The remaining notes are on the crystal's structure and ground state.", "r²SCAN can choose the wrong magnetic order, or give one to a crystal that really has none."], "caution": "The crystal's structure or ground state is in some doubt; see the notes after the results.", "values": {"infrared_active_lines": 30, "strongest_line_cm-1": 652, "its_intensity_km_per_mol": 1762, "total_intensity_km_per_mol": 4913, "highest_polar_longitudinal_frequency_cm-1": 865, "lines": [{"frequency_cm-1": 41, "symmetry": "Bg", "relative_intensity": null, "raman_active": true, "kinetic_energy": "Sr 38%, Se 34%, O 28%", "motion": "shifts SeO₃ groups"}, {"frequency_cm-1": 54, "symmetry": "Au (∥ b)", "relative_intensity": 0, "raman_active": false, "kinetic_energy": "Se 45%, Cu 29%, O 24%", "motion": "shifts SeO₃ groups"}, {"frequency_cm-1": 64, "symmetry": "Ag", "relative_intensity": null, "raman_active": true, "kinetic_energy": "Sr 54%, Se 30%, O 16%"}, {"frequency_cm-1": 65, "symmetry": "Bu (⊥ b)", "relative_intensity": 0, "raman_active": false, "kinetic_energy": "Se 45%, O 29%, Cu 26%", "motion": "shifts SeO₃ groups"}, {"frequency_cm-1": 85, "symmetry": "Ag", "relative_intensity": null, "raman_active": true, "kinetic_energy": "Se 49%, O 46%", "motion": "shifts SeO₃ groups"}, {"frequency_cm-1": 88, "symmetry": "Au (∥ b)", "relative_intensity": 0, "raman_active": false, "kinetic_energy": "Se 60%, O 28%", "motion": "shifts SeO₃ groups"}, {"frequency_cm-1": 98, "symmetry": "Bg", "relative_intensity": null, "raman_active": true, "kinetic_energy": "Se 42%, Sr 32%, O 26%"}, {"frequency_cm-1": 99, "symmetry": "Au (∥ b)", "relative_intensity": 3, "raman_active": false, "kinetic_energy": "Sr 54%, Cu 20%, O 19%"}, {"frequency_cm-1": 100, "symmetry": "Bu (⊥ b)", "relative_intensity": 0, "raman_active": false, "kinetic_energy": "Sr 55%, Cu 28%"}, {"frequency_cm-1": 117, "symmetry": "Bg", "relative_intensity": null, "raman_active": true, "kinetic_energy": "O 37%, Se 36%, Sr 27%"}, {"frequency_cm-1": 120, "symmetry": "Ag", "relative_intensity": null, "raman_active": true, "kinetic_energy": "Se 62%, O 31%", "motion": "shifts SeO₃ groups"}, {"frequency_cm-1": 123, "symmetry": "Bg", "relative_intensity": null, "raman_active": true, "kinetic_energy": "Se 59%, O 28%", "motion": "shifts SeO₃ groups"}, {"frequency_cm-1": 129, "symmetry": "Au (∥ b)", "relative_intensity": 0, "raman_active": false, "kinetic_energy": "O 58%, Cu 29%", "motion": "turns SeO₃ groups"}, {"frequency_cm-1": 131, "symmetry": "Bu (⊥ b)", "relative_intensity": 3, "raman_active": false, "kinetic_energy": "O 60%, Cu 18%", "motion": "turns SeO₃ groups"}, {"frequency_cm-1": 137, "symmetry": "Ag", "relative_intensity": null, "raman_active": true, "kinetic_energy": "Se 39%, O 31%, Sr 30%", "motion": "shifts SeO₃ groups"}, {"frequency_cm-1": 166, "symmetry": "Au (∥ b)", "relative_intensity": 0, "raman_active": false, "kinetic_energy": "Cu 50%, Se 28%, O 17%"}, {"frequency_cm-1": 167, "symmetry": "Bu (⊥ b)", "relative_intensity": 8, "raman_active": false, "kinetic_energy": "Sr 68%"}, {"frequency_cm-1": 169, "symmetry": "Bu (⊥ b)", "relative_intensity": 3, "raman_active": false, "kinetic_energy": "Cu 36%, Se 28%, O 20%"}, {"frequency_cm-1": 169, "symmetry": "Bg", "relative_intensity": null, "raman_active": true, "kinetic_energy": "O 65%, Sr 23%", "motion": "turns SeO₃ groups"}, {"frequency_cm-1": 170, "symmetry": "Ag", "relative_intensity": null, "raman_active": true, "kinetic_energy": "O 81%, Se 16%", "motion": "turns SeO₃ groups"}, {"frequency_cm-1": 188, "symmetry": "Bu (⊥ b)", "relative_intensity": 0, "raman_active": false, "kinetic_energy": "O 53%, Cu 30%, Se 15%", "motion": "turns SeO₃ groups"}, {"frequency_cm-1": 188, "symmetry": "Bg", "relative_intensity": null, "raman_active": true, "kinetic_energy": "Sr 59%, O 29%"}, {"frequency_cm-1": 193, "symmetry": "Au (∥ b)", "relative_intensity": 0, "raman_active": false, "kinetic_energy": "O 54%, Cu 27%, Se 15%", "motion": "turns SeO₃ groups"}, {"frequency_cm-1": 220, "symmetry": "Ag", "relative_intensity": null, "raman_active": true, "kinetic_energy": "O 90%", "motion": "turns SeO₃ groups"}, {"frequency_cm-1": 238, "symmetry": "Au (∥ b)", "relative_intensity": 1, "raman_active": false, "kinetic_energy": "O 83%", "motion": "turns SeO₃ groups"}, {"frequency_cm-1": 244, "symmetry": "Bg", "relative_intensity": null, "raman_active": true, "kinetic_energy": "O 88%", "motion": "turns SeO₃ groups"}, {"frequency_cm-1": 251, "symmetry": "Bu (⊥ b)", "relative_intensity": 2, "raman_active": false, "kinetic_energy": "O 76%", "motion": "turns SeO₃ groups"}, {"frequency_cm-1": 275, "symmetry": "Bg", "relative_intensity": null, "raman_active": true, "kinetic_energy": "O 75%, Se 22%", "motion": "turns SeO₃ groups"}, {"frequency_cm-1": 280, "symmetry": "Au (∥ b)", "relative_intensity": 12, "raman_active": false, "kinetic_energy": "Cu 54%, O 39%"}, {"frequency_cm-1": 284, "symmetry": "Ag", "relative_intensity": null, "raman_active": true, "kinetic_energy": "O 80%, Se 18%", "motion": "turns SeO₃ groups"}, {"frequency_cm-1": 285, "symmetry": "Bu (⊥ b)", "relative_intensity": 0, "raman_active": false, "kinetic_energy": "O 47%, Cu 45%"}, {"frequency_cm-1": 304, "symmetry": "Bu (⊥ b)", "relative_intensity": 9, "raman_active": false, "kinetic_energy": "O 44%, Cu 37%, Se 18%"}, {"frequency_cm-1": 317, "symmetry": "Au (∥ b)", "relative_intensity": 0, "raman_active": false, "kinetic_energy": "O 51%, Cu 30%, Se 18%"}, {"frequency_cm-1": 374, "symmetry": "Bu (⊥ b)", "relative_intensity": 3, "raman_active": false, "kinetic_energy": "O 89%", "motion": "bends SeO₃ groups"}, {"frequency_cm-1": 376, "symmetry": "Bg", "relative_intensity": null, "raman_active": true, "kinetic_energy": "O 90%", "motion": "bends SeO₃ groups"}, {"frequency_cm-1": 377, "symmetry": "Ag", "relative_intensity": null, "raman_active": true, "kinetic_energy": "O 89%", "motion": "bends SeO₃ groups"}, {"frequency_cm-1": 380, "symmetry": "Au (∥ b)", "relative_intensity": 12, "raman_active": false, "kinetic_energy": "O 89%", "motion": "bends SeO₃ groups"}, {"frequency_cm-1": 430, "symmetry": "Ag", "relative_intensity": null, "raman_active": true, "kinetic_energy": "O 90%", "motion": "bends SeO₃ groups"}, {"frequency_cm-1": 433, "symmetry": "Bg", "relative_intensity": null, "raman_active": true, "kinetic_energy": "O 90%", "motion": "bends SeO₃ groups"}, {"frequency_cm-1": 491, "symmetry": "Au (∥ b)", "relative_intensity": 0, "raman_active": false, "kinetic_energy": "O 81%", "motion": "bends SeO₃ groups"}, {"frequency_cm-1": 492, "symmetry": "Bu (⊥ b)", "relative_intensity": 7, "raman_active": false, "kinetic_energy": "O 80%", "motion": "bends SeO₃ groups"}, {"frequency_cm-1": 527, "symmetry": "Bg", "relative_intensity": null, "raman_active": true, "kinetic_energy": "O 88%", "motion": "bends SeO₃ groups"}, {"frequency_cm-1": 527, "symmetry": "Ag", "relative_intensity": null, "raman_active": true, "kinetic_energy": "O 88%", "motion": "bends SeO₃ groups"}, {"frequency_cm-1": 537, "symmetry": "Bu (⊥ b)", "relative_intensity": 18, "raman_active": false, "kinetic_energy": "O 74%", "motion": "bends SeO₃ groups"}, {"frequency_cm-1": 558, "symmetry": "Au (∥ b)", "relative_intensity": 0, "raman_active": false, "kinetic_energy": "O 76%", "motion": "bends SeO₃ groups"}, {"frequency_cm-1": 647, "symmetry": "Ag", "relative_intensity": null, "raman_active": true, "kinetic_energy": "O 83%, Se 17%", "motion": "stretches Se–O antisymmetrically"}, {"frequency_cm-1": 647, "symmetry": "Bg", "relative_intensity": null, "raman_active": true, "kinetic_energy": "O 83%, Se 17%", "motion": "stretches Se–O antisymmetrically"}, {"frequency_cm-1": 648, "symmetry": "Bu (⊥ b)", "relative_intensity": 13, "raman_active": false, "kinetic_energy": "O 84%, Se 16%", "motion": "stretches Se–O antisymmetrically"}, {"frequency_cm-1": 652, "symmetry": "Au (∥ b)", "relative_intensity": 100, "raman_active": false, "kinetic_energy": "O 84%, Se 16%", "motion": "stretches Se–O antisymmetrically"}, {"frequency_cm-1": 725, "symmetry": "Bu (⊥ b)", "relative_intensity": 53, "raman_active": false, "kinetic_energy": "O 85%", "motion": "stretches Se–O antisymmetrically"}, {"frequency_cm-1": 750, "symmetry": "Au (∥ b)", "relative_intensity": 7, "raman_active": false, "kinetic_energy": "O 88%", "motion": "stretches Se–O"}, {"frequency_cm-1": 750, "symmetry": "Bg", "relative_intensity": null, "raman_active": true, "kinetic_energy": "O 88%", "motion": "stretches Se–O"}, {"frequency_cm-1": 752, "symmetry": "Ag", "relative_intensity": null, "raman_active": true, "kinetic_energy": "O 89%", "motion": "stretches Se–O"}, {"frequency_cm-1": 825, "symmetry": "Bu (⊥ b)", "relative_intensity": 22, "raman_active": false, "kinetic_energy": "O 88%", "motion": "stretches Se–O"}, {"frequency_cm-1": 855, "symmetry": "Au (∥ b)", "relative_intensity": 0, "raman_active": false, "kinetic_energy": "O 85%, Se 15%", "motion": "stretches Se–O"}, {"frequency_cm-1": 856, "symmetry": "Ag", "relative_intensity": null, "raman_active": true, "kinetic_energy": "O 85%, Se 15%", "motion": "stretches Se–O"}, {"frequency_cm-1": 858, "symmetry": "Bg", "relative_intensity": null, "raman_active": true, "kinetic_energy": "O 85%, Se 15%", "motion": "stretches Se–O"}]}, "structure": {"cell": {"a": 8.007, "b": 5.135, "c": 14.915, "beta": 90.34}, "sites": [["Sr", "4e", 0, 0.0541, 0.25], ["Cu", "4a", 0, 0, 0], ["Se", "8f", 0.146, 0.4968, 0.4071], ["O", "8f", 0.0251, 0.293, 0.0823], ["O", "8f", 0.0495, 0.2058, 0.8957], ["O", "8f", 0.1971, 0.4381, 0.3006]], "relaxed_in": "r²SCAN", "starting_structure": "a measured one from the Crystallography Open Database"}, "ground_state": {"method": "r²SCAN", "program": "dft", "energy_above_hull_meV_per_atom": 0, "magnetic_order": "antiferromagnetic"}, "notes_on_the_results": {"notes": ["The Born charges, as means over directions and each element's atoms, are 2.63 for Sr, 1.83 for Cu, 2.72 for Se and −1.65 for O. A line's dipole needn't follow from the mean Born charges, since their principal values run from 1.07 to 2.62 for Cu, from 1.45 to 3.59 for Se and from −3.06 to −0.80 for O.", "The remaining notes are on the crystal's structure and ground state.", "Without a U, the gap in r²SCAN of a compound with moments on an open d shell can be several times too narrow."]}, "run_times": {"this_property": ["r²SCAN finite-difference Γ-point phonons with their ground state (40 atoms, 24 k-points, spin-polarised): 2.7 h on 16 vCPUs (AMD EPYC).", "r²SCAN single point with Berry-phase polarisation, 61 runs (40 atoms, 48 k-points, spin-polarised): 4.7 to 14 min each on 16 vCPUs, summing to 8.2 h.", "HSE06 single point (40 atoms, 8 k-points, spin-polarised): 61 s on 16 vCPUs (AMD EPYC).", "HSE06 DFPT permittivity and Born charges with their ground state (40 atoms, 8 k-points, spin-polarised): 27 min on 32 vCPUs (AMD EPYC).", "Together these used 189 vCPU-hours."]}}